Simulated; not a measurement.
{"formula": "Y6PtAg5", "space_group": "Cmmm", "property": "Bader charges", "method": {"name": "r²SCAN, with Bader's analysis of the density", "program": "our DFT code", "known_error": "In our tests on over 100 crystals, our DFT code's and VASP's mean charges of an element differed by 0.01 e in the median, and by about 0.3 e at most, in perchlorates, where our DFT code's match a calculation with all the electrons."}, "notes": ["Sites are numbered by element in the order of the structure's list, and are given only where an element's atoms differ by 0.05 e or more.", "A Bader charge is not an oxidation state: in a salt it's usually smaller, and in an alloy it also counts how the atoms share the space.", "Our own script averages the atoms' charges, and gives any maximum of the density on a bond between two like atoms of a non-metal or metalloid to those atoms.", "Electrons between the atoms, as in an electride, count as an atom's unless the density has a maximum there.", "The values leave out spin–orbit coupling."], "structure": {"cell": {"a": 5.073, "b": 15.251, "c": 7.223}, "sites": [["Y", "4k", 0, 0, 0.2393], ["Y", "8n", 0, 0.3387, 0.246], ["Pt", "2b", 0.5, 0, 0], ["Ag", "2c", 0.5, 0, 0.5], ["Ag", "4i", 0, 0.1753, 0], ["Ag", "4j", 0, 0.1664, 0.5]], "relaxed_in": "r²SCAN", "starting_structure": "a calculated one from the Alexandria database"}, "values": {"mean_charges_e": {"Y": 1.62, "Pt": -2.33, "Ag": -1.48}, "charges_of_unlike_sites_e": {"Ag1": -1.46, "Ag2": -1.43, "Ag3": -1.53}, "mean_basin_volumes_Å3": {"Y": 16.7, "Pt": 33.3, "Ag": 29.2}}, "ground_state": {"method": "r²SCAN", "program": "our DFT code", "energy_above_hull_meV_per_atom": 5, "magnetic_order": "none"}, "run_times": {"this_property": ["Our DFT code, r²SCAN single point with Bader charges (12 atoms, 320 k-points): 18 s on 16 vCPUs (Intel Xeon)."]}}